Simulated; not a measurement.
{"material": "amorphous Ta₀.₈Hf₀.₂O₂.₀₆N₀.₂₃ on GaN", "family": "amorphous insulators on GaN and silicon carbide", "design": {"channel": "GaN", "host": "Ta", "guest": "Hf", "share": 0.2, "nitrogen": 0.1}, "what": "one cell of amorphous Ta₀.₈Hf₀.₂O₂.₀₆N₀.₂₃", "formula": "Hf6Ta24N6O63", "method": "Quenched from the melt with the learned potential PET-MAD, which also gave the vibrations, and relaxed with its cell in r²SCAN (our DFT code). The gap with vibrations is from one snapshot, so its difference from the gap at rest is noisy. A gap is at Γ. It passes over one filled level for every 20 anions, and up to as many empty ones that are spread over fewer than ten atoms. The optical permittivity is from r²SCAN in VASP.", "check_against_measurements": {"summary": "Barriers for holes were compared with 18 photoemission values from three groups, mostly of simple oxides on GaN. A change of insulator within one group's values was 0.63 eV off, against 1.03 eV for predicting no change, but among the metal oxides alone it was hardly better than predicting no change. Barriers for electrons failed the same check (1.6 eV off, no better than no change), and oxynitrides, the interface's own dipole and the other properties are unchecked.", "properties": {"barrier for holes": {"bar": "missed, with an error in a change of 0.63 eV, where 0.5 was allowed and predicting no change gives 1.03", "least_change_taken_as_resolved": "0.65 eV"}}, "failed": {"barrier for electrons": "an error in a change of 1.63 eV, against a bar of 0.50 and 1.60 for predicting no change"}}, "known_limit": "Against 12 measured cases on GaN and SiC, ten of this method's conduction edges were within about 0.8 eV, as often high as low. MgO's was about 3 eV too low, and that of an oxide of Al and Ti 1.5 eV too high. So a change in the barrier for electrons between insulators was no better than predicting none.", "caveats": ["By our own rule, a cell is partly crystallised if its cations' strongest Bragg peak is over half a perfect crystal's. Glassy ones have 0.15 to 0.4 of it, and some lie between.", "The hybrid's gaps of these glasses can miss those of real films by about 2 eV either way. Silica's is 9.9 eV against a measured 8.9 (Afanas'ev and Stesmans, 2000), and MgO's barriers on GaN are 2.3 eV for holes and 0.1 for electrons, against a measured 1.2 and 2.8 (Supardan and colleagues, 2019)."], "quench_ps": 13.8, "partly_crystallised": false, "density_g_cm3": 7.383, "optical_permittivity_zz": 4.166, "gap_ev": {"r2scan": 3.484, "hse06": 4.38, "dielectric_dependent_pbe0": 5.056, "dielectric_dependent_pbe0_with_vibrations": 4.904}, "cations": {"Hf": {"anions_around": 6.0, "median_bond_angstrom": 2.091}, "Ta": {"anions_around": 5.625, "median_bond_angstrom": 1.978}}, "largest_force_left_ev_angstrom": 0.327, "structure_from_learned_potential": {"lattice_angstrom": [[11.511, 0.0, 0.0], [0.0, 11.511, 0.0], [0.0, 0.0, 11.511]], "sites_fractional": [["O", 0.6356, 0.6076, 0.4533], ["Ta", 0.4558, 0.2912, 0.427], ["Ta", 0.0039, 0.0807, 0.1843], ["O", 0.8141, 0.5705, 0.6611], ["O", 0.4712, 0.6001, 0.9651], ["O", 0.1446, 0.8719, 0.7522], ["O", 0.121, 0.248, 0.5026], ["Hf", 0.8433, 0.165, 0.7882], ["O", 0.2683, 0.538, 0.1107], ["O", 0.8127, 0.3984, 0.4666], ["Ta", 0.0786, 0.0003, 0.6869], ["O", 0.8754, 0.7864, 0.153], ["O", 0.5871, 0.9483, 0.5953], ["O", 0.2437, 0.9577, 0.3712], ["N", 0.5871, 0.3138, 0.5294], ["Ta", 0.739, 0.514, 0.0704], ["O", 0.8755, 0.9979, 0.2432], ["O", 0.3722, 0.4304, 0.4134], ["Ta", 0.7804, 0.5513, 0.506], ["O", 0.7445, 0.0997, 0.443], ["O", 0.5313, 0.2538, 0.2892], ["Ta", 0.657, 0.9625, 0.4425], ["O", 0.1945, 0.7403, 0.9733], ["O", 0.2534, 0.5118, 0.8919], ["Ta", 0.7497, 0.8956, 0.1722], ["O", 0.2071, 0.0433, 0.5783], ["O", 0.5205, 0.0237, 0.3794], ["N", 0.0801, 0.4099, 0.0297], ["Ta", 0.2918, 0.5046, 0.2863], ["O", 0.6033, 0.4241, 0.0677], ["Ta", 0.3704, 0.1404, 0.9114], ["O", 0.0081, 0.95, 0.5458], ["O", 0.7034, 0.6391, 0.9638], ["O", 0.2161, 0.7956, 0.2015], ["O", 0.429, 0.8266, 0.983], ["O", 0.1136, 0.1609, 0.7379], ["O", 0.0684, 0.1089, 0.3308], ["Ta", 0.568, 0.7357, 0.9488], ["O", 0.7339, 0.1992, 0.9301], ["O", 0.635, 0.8198, 0.0782], ["O", 0.9055, 0.2319, 0.6321], ["Ta", 0.6613, 0.0756, 0.9989], ["Hf", 0.2854, 0.8833, 0.0504], ["O", 0.0532, 0.637, 0.1353], ["O", 0.1916, 0.3788, 0.2534], ["Ta", 0.0773, 0.2917, 0.6494], ["Ta", 0.2035, 0.1077, 0.4298], ["O", 0.9303, 0.02, 0.7638], ["Ta", 0.5124, 0.243, 0.678], ["O", 0.5831, 0.7856, 0.7954], ["O", 0.8883, 0.648, 0.4399], ["Ta", 0.1418, 0.5904, 0.9978], ["O", 0.4303, 0.7722, 0.3549], ["O", 0.3909, 0.2156, 0.5658], ["Ta", 0.2051, 0.3177, 0.0925], ["O", 0.2201, 0.6274, 0.3541], ["O", 0.1491, 0.1719, 0.1217], ["N", 0.4563, 0.5605, 0.2319], ["O", 0.6178, 0.9866, 0.873], ["O", 0.6356, 0.0455, 0.1687], ["Ta", 0.4509, 0.4882, 0.086], ["Ta", 0.2738, 0.7968, 0.3627], ["O", 0.9972, 0.437, 0.6826], ["Ta", 0.0347, 0.7883, 0.191], ["N", 0.4585, 0.3648, 0.7706], ["Hf", 0.4739, 0.0952, 0.2285], ["O", 0.334, 0.1742, 0.3523], ["Ta", 0.3269, 0.468, 0.7557], ["Hf", 0.7543, 0.2465, 0.5322], ["O", 0.3794, 0.8661, 0.7193], ["Hf", 0.5831, 0.6815, 0.3079], ["Ta", 0.5194, 0.9358, 0.7409], ["Ta", 0.9825, 0.5913, 0.7299], ["N", 0.672, 0.847, 0.3167], ["O", 0.9619, 0.739, 0.6442], ["O", 0.9213, 0.1995, 0.1102], ["O", 0.9518, 0.2624, 0.8712], ["Ta", 0.9284, 0.3436, 0.0169], ["O", 0.7894, 0.8639, 0.5116], ["O", 0.2183, 0.3783, 0.6751], ["Ta", 0.9361, 0.808, 0.5011], ["O", 0.0683, 0.9386, 0.115], ["N", 0.454, 0.1027, 0.7693], ["O", 0.0069, 0.6029, 0.8895], ["O", 0.8251, 0.4457, 0.9378], ["Hf", 0.2547, 0.748, 0.6823], ["O", 0.139, 0.616, 0.6996], ["O", 0.4896, 0.1367, 0.0268], ["O", 0.274, 0.0166, 0.9359], ["O", 0.2299, 0.7792, 0.5212], ["O", 0.6964, 0.6095, 0.2015], ["O", 0.0296, 0.8047, 0.3523], ["O", 0.3615, 0.9855, 0.1655], ["O", 0.3754, 0.3445, 0.1182], ["O", 0.7933, 0.9866, 0.0279], ["O", 0.8525, 0.424, 0.1498], ["O", 0.3688, 0.6087, 0.6894], ["O", 0.6879, 0.1936, 0.6927], ["O", 0.2734, 0.267, 0.9358]]}, "structure_after_r2scan": {"lattice_angstrom": [[10.737, -0.115, 0.141], [-0.115, 11.553, -0.086], [0.141, -0.086, 11.8]], "sites_fractional": [["O", 0.6523, 0.61, 0.4247], ["Ta", 0.4486, 0.2911, 0.412], ["Ta", 0.0459, 0.0933, 0.2031], ["O", 0.805, 0.5816, 0.6514], ["O", 0.4419, 0.7123, 0.9975], ["O", 0.1399, 0.8555, 0.7643], ["O", 0.1023, 0.1919, 0.566], ["Hf", 0.807, 0.1415, 0.79], ["O", 0.2348, 0.5747, 0.117], ["O", 0.8193, 0.3958, 0.4705], ["Ta", 0.0955, 0.9891, 0.6987], ["O", 0.8903, 0.8222, 0.1411], ["O", 0.5947, 0.9283, 0.6034], ["O", 0.271, 0.9567, 0.3877], ["N", 0.5742, 0.3019, 0.5232], ["Ta", 0.7179, 0.5061, 0.0488], ["O", 0.8729, 0.0405, 0.2122], ["O", 0.373, 0.4319, 0.3887], ["Ta", 0.79, 0.5528, 0.4951], ["O", 0.7715, 0.0894, 0.4648], ["O", 0.5369, 0.2415, 0.2833], ["Ta", 0.6848, 0.9485, 0.4605], ["O", 0.1563, 0.7627, 0.0131], ["O", 0.2842, 0.5358, 0.9153], ["Ta", 0.7535, 0.9185, 0.1769], ["O", 0.2461, 0.0136, 0.6017], ["O", 0.5394, 0.0169, 0.3984], ["N", 0.0609, 0.4207, 0.0122], ["Ta", 0.2823, 0.5047, 0.2708], ["O", 0.5559, 0.4675, 0.0086], ["Ta", 0.3204, 0.1344, 0.8818], ["O", 0.0323, 0.9395, 0.5544], ["O", 0.7158, 0.6547, 0.9664], ["O", 0.2471, 0.7948, 0.2009], ["O", 0.4912, 0.9253, 0.9453], ["O", 0.1588, 0.138, 0.775], ["O", 0.0836, 0.1048, 0.3559], ["Ta", 0.6158, 0.7835, 0.9658], ["O", 0.7528, 0.1792, 0.9598], ["O", 0.6096, 0.7959, 0.1377], ["O", 0.8887, 0.2282, 0.6506], ["Ta", 0.6171, 0.0688, 0.9848], ["Hf", 0.3204, 0.8698, 0.0394], ["O", 0.0089, 0.6308, 0.1271], ["O", 0.1522, 0.3929, 0.2448], ["Ta", 0.0593, 0.2694, 0.7054], ["Ta", 0.2194, 0.1, 0.4715], ["O", 0.9312, 0.0216, 0.7563], ["Ta", 0.4856, 0.2355, 0.6676], ["O", 0.6171, 0.8012, 0.8054], ["O", 0.9265, 0.6313, 0.4386], ["Ta", 0.104, 0.588, 0.9972], ["O", 0.4449, 0.7699, 0.3683], ["O", 0.3551, 0.2132, 0.5466], ["Ta", 0.1872, 0.315, 0.0969], ["O", 0.2169, 0.6255, 0.3499], ["O", 0.2094, 0.1665, 0.1543], ["N", 0.4477, 0.585, 0.21], ["O", 0.6586, 0.0305, 0.8245], ["O", 0.626, 0.0502, 0.1501], ["Ta", 0.4096, 0.552, 0.0594], ["Ta", 0.2784, 0.7948, 0.3618], ["O", 0.9788, 0.4266, 0.7075], ["Ta", 0.0587, 0.788, 0.1669], ["N", 0.4389, 0.3591, 0.7609], ["Hf", 0.4674, 0.0752, 0.2614], ["O", 0.3308, 0.1672, 0.3517], ["Ta", 0.313, 0.4773, 0.7622], ["Hf", 0.7545, 0.2471, 0.5354], ["O", 0.3805, 0.8316, 0.7257], ["Hf", 0.5953, 0.6908, 0.2808], ["Ta", 0.5188, 0.9256, 0.7481], ["Ta", 0.9643, 0.5817, 0.7374], ["N", 0.7032, 0.8573, 0.321], ["O", 0.01, 0.71, 0.6349], ["O", 0.9977, 0.2216, 0.105], ["O", 0.9573, 0.2445, 0.853], ["Ta", 0.9092, 0.3258, 0.9986], ["O", 0.8217, 0.8396, 0.5092], ["O", 0.2, 0.3685, 0.6974], ["Ta", 0.9845, 0.7911, 0.4928], ["O", 0.0947, 0.9541, 0.1346], ["N", 0.4322, 0.0917, 0.7513], ["O", 0.9731, 0.6245, 0.8916], ["O", 0.8235, 0.4442, 0.9204], ["Hf", 0.2355, 0.73, 0.6722], ["O", 0.1488, 0.5884, 0.7448], ["O", 0.47, 0.1531, 0.9776], ["O", 0.2587, 0.9994, 0.9421], ["O", 0.2018, 0.7681, 0.5142], ["O", 0.7129, 0.5878, 0.1863], ["O", 0.0505, 0.8068, 0.3346], ["O", 0.3839, 0.9722, 0.1543], ["O", 0.3463, 0.3917, 0.1169], ["O", 0.7257, 0.9191, 0.0005], ["O", 0.7936, 0.3729, 0.1161], ["O", 0.3681, 0.597, 0.6719], ["O", 0.6657, 0.2069, 0.6917], ["O", 0.2459, 0.2696, 0.9432]]}, "run_times": ["r²SCAN and HSE06 on the channel's crystal in our DFT code (4 atoms): 11 s on 16 vCPUs (Intel Xeon).", "melt, quench and vibrations of the glass with PET-MAD, 6 runs (99 atoms): 874 to 940 s each on 4 vCPUs (Intel Xeon).", "r²SCAN relaxation of the glass in our DFT code, 6 runs (99 atoms): 133 to 1,050 s each on 16 vCPUs (AMD EPYC, Intel Xeon).", "levels of the glass in our DFT code, once with HSE06 and twice with dielectric-dependent PBE0, 6 runs (99 atoms): 275 to 479 s each on 16 vCPUs (AMD EPYC, Intel Xeon).", "melt and quench of the insulator on the channel with PET-MAD, 10 runs (275 atoms): 544 to 1,701 s each on 16 vCPUs (AMD EPYC, Intel Xeon).", "r²SCAN relaxation of the stack in our DFT code, 10 runs (365 atoms): 399 to 1,304 s each on 16 vCPUs (Intel Xeon)."]}